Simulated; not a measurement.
{"formula": "Sr2YbTaO6", "space_group": "P2_1/c", "property": "Raman spectrum", "method": {"name": "harmonic modes at Γ, from force constants by displacements in r²SCAN", "program": "The DFT code, with our own scripts for the modes and their symmetries", "known_error": "In our tests on 11 magnets with a gap, ten of them with a U, half of 62 measured Raman lines were met within 1.2%, and nine in ten within 3.8%."}, "notes": ["Only a few kinds of bond are examined in naming a mode's motion, so it may also stretch others.", "The magnetic order has less symmetry than the atoms, and the modes are averaged over its domains, so any splitting that it causes is left out.", "Scattering by magnons is left out.", "The values leave out spin–orbit coupling.", "The remaining notes are on the crystal's structure and ground state.", "r²SCAN binds trivalent Yb too weakly, by about 0.6 eV for each Yb atom beyond its usual error, and divalent YbCl₂ by 0.4, in our tests against measurement. It also puts Yb's filled 4f levels too high, which narrows the gap of a compound of divalent Yb or closes it.", "Beside the open 4f shell of trivalent Ce, Eu or Yb, the gap in r²SCAN usually opens at the 4f levels, and was 4 to 8 times too narrow in our tests on five oxides.", "With spin–orbit coupling a gap in r²SCAN is usually too narrow, so it needn't be nearer the real one than the gap without.", "r²SCAN can choose the wrong magnetic order, or give one to a crystal that really has none."], "caution": "Some of these results are doubtful; see the notes after them.", "values": {"lines_allowed_by_symmetry": 24, "strongest_line_cm-1": null, "strongest_line_percent_of_area": null, "strongest_line_efficiency_1e-9_per_cm_per_sr": null, "total_efficiency_1e-9_per_cm_per_sr": null, "lines": [{"frequency_cm-1": 100, "symmetry": "Ag", "kinetic_energy_and_motion": "Sr 58%, O 42%"}, {"frequency_cm-1": 111, "symmetry": "Ag", "kinetic_energy_and_motion": "Sr 76%, O 24%"}, {"frequency_cm-1": 118, "symmetry": "Bg", "kinetic_energy_and_motion": "Sr 94%"}, {"frequency_cm-1": 130, "symmetry": "Ag", "kinetic_energy_and_motion": "Sr 95%"}, {"frequency_cm-1": 140, "symmetry": "Bg", "kinetic_energy_and_motion": "Sr 92%"}, {"frequency_cm-1": 145, "symmetry": "Bg", "kinetic_energy_and_motion": "O 89%"}, {"frequency_cm-1": 152, "symmetry": "Bg", "kinetic_energy_and_motion": "O 83%, Sr 17%"}, {"frequency_cm-1": 158, "symmetry": "Bg", "kinetic_energy_and_motion": "Sr 76%, O 24%"}, {"frequency_cm-1": 175, "symmetry": "Ag", "kinetic_energy_and_motion": "Sr 62%, O 38%"}, {"frequency_cm-1": 233, "symmetry": "Ag", "kinetic_energy_and_motion": "O 96%"}, {"frequency_cm-1": 260, "symmetry": "Ag", "kinetic_energy_and_motion": "O 97%"}, {"frequency_cm-1": 280, "symmetry": "Bg", "kinetic_energy_and_motion": "O 93%"}, {"frequency_cm-1": 346, "symmetry": "Ag", "kinetic_energy_and_motion": "O 99%"}, {"frequency_cm-1": 375, "symmetry": "Bg", "kinetic_energy_and_motion": "O 99%"}, {"frequency_cm-1": 407, "symmetry": "Bg", "kinetic_energy_and_motion": "O 99%"}, {"frequency_cm-1": 418, "symmetry": "Ag", "kinetic_energy_and_motion": "O 100%"}, {"frequency_cm-1": 425, "symmetry": "Ag", "kinetic_energy_and_motion": "O 100%"}, {"frequency_cm-1": 450, "symmetry": "Bg", "kinetic_energy_and_motion": "O 100%"}, {"frequency_cm-1": 569, "symmetry": "Ag", "kinetic_energy_and_motion": "O 100%; stretches Ta–O"}, {"frequency_cm-1": 570, "symmetry": "Bg", "kinetic_energy_and_motion": "O 100%; stretches Ta–O"}, {"frequency_cm-1": 574, "symmetry": "Ag", "kinetic_energy_and_motion": "O 100%; stretches Ta–O"}, {"frequency_cm-1": 716, "symmetry": "Bg", "kinetic_energy_and_motion": "O 99%; stretches Ta–O"}, {"frequency_cm-1": 792, "symmetry": "Bg", "kinetic_energy_and_motion": "O 100%; stretches Ta–O"}, {"frequency_cm-1": 806, "symmetry": "Ag", "kinetic_energy_and_motion": "O 100%; stretches Ta–O"}], "optical_modes_by_where_symmetry_allows_them": {"Raman": "12Ag + 12Bg", "infrared": "17Au + 16Bu"}}, "structure": {"cell": {"a": 5.789, "b": 5.831, "c": 10.049, "beta": 125.38}, "sites": [["Sr", "4e", 0.2427, 0.0326, 0.7499], ["Yb", "2a", 0, 0, 0], ["Ta", "2d", 0.5, 0, 0.5], ["O", "4e", 0.1897, 0.2025, 0.4618], ["O", "4e", 0.258, 0.7266, 0.4575], ["O", "4e", 0.3393, 0.0215, 0.2633]], "relaxed_in": "r²SCAN", "starting_structure": "a calculated one from the Materials Project"}, "ground_state": {"method": "r²SCAN", "program": "dft", "energy_above_hull_meV_per_atom": 0, "magnetic_order": "antiferromagnetic", "kind_of_order_is_decided_in_this_method": false}, "notes_on_the_results": {"notes": ["The lines' areas aren't calculated. The DFT code gives a magnet's only in a GGA, and in PBEsol without a U this one has no gap, or almost none.", "Its harmonic spectrum, by frozen waves, isn't settled, since shifts of the atoms by about 0.003 Å changed the energy or the moments by more than harmonic forces allow. So its stability isn't known, and the same may have spoilt the numbers here.", "The remaining notes are on the crystal's structure and ground state.", "Learned potentials relaxed some other structures of this formula and put them higher, and DFT didn't calculate them, so one may still be lower.", "The magnetic order is undecided, since the states that were compared may fill their orbitals differently.", "The ground state's band edges weren't searched for again with spin–orbit coupling, so its gap with that may be too wide."]}, "run_times": {"this_property": ["r²SCAN finite-difference Γ-point phonons with their ground state (40 atoms, 48 k-points, spin-polarised): 9.5 h on 16 vCPUs (Intel Xeon).", "PBEsol single point (40 atoms, 18 k-points, spin-polarised): 39 s on 4 vCPUs (AMD EPYC).", "Together these used 152 vCPU-hours."]}}